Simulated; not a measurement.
{"formula": "YBi2MnO6", "space_group": "P1", "property": "electric field gradients and quadrupole couplings", "method": {"name": "r²SCAN+U (U = 1.7 eV on Mn)", "program": "dft", "known_error": "In our tests on 74 crystals, none a known magnet or with a U, 83 quadrupole couplings lay typically 10% from the measured ones, but small ones can be far off, and in four salts with nearly degenerate d orbitals Fe's Mössbauer splittings were mostly 1.6 to 3 times too large."}, "notes": ["The gradients are for atoms at rest. Vzz is the tensor's principal value of largest size. A coupling is the size of eQVzz/h, for the isotope's tabulated quadrupole moment Q (Stone, IAEA, INDC(NDS)-0833, 2021, and for Bi arXiv:2503.19488). A site's number counts its element's sites in the structure's order. The gradients are calculated with harder PAW data than usual, which can change the gradients at elements other than Bi by about a tenth.", "Spin–orbit coupling is left out, which can move the gradients at and beside Bi. In our tests it moved some heavy elements' by next to nothing, and Bi's in Bi₂Se₃ by over half.", "The gradients are those of the magnetic state, whose order, uneven filling of the orbitals or slight distortion can give a site a gradient or an asymmetry that the structure's symmetry forbids. Where it makes a site's atoms differ, the largest is given. An NQR line leaves out the hyperfine field of that order, which would split it.", "The remaining notes are on the crystal's structure and ground state.", "In our tests on oxides, the gap in r²SCAN with a U missed measured ones by 0.5 eV on average, and was about as often too wide as too narrow.", "r²SCAN+U can choose the wrong magnetic order, or give one to a crystal that really has none."], "caution": "Some of these results are doubtful; see the notes after them.", "structure": {"cell": {"a": 5.543, "b": 5.789, "c": 6.037, "alpha": 118.32, "beta": 117.33, "gamma": 90.26}, "sites": [["Y", "1a", 0, 0, 0], ["Bi", "1a", 0.2503, 0.829, 0.549], ["Bi", "1a", 0.7973, 0.3465, 0.5756], ["Mn", "1a", 0.4947, 0.465, 0.9579], ["O", "1a", 0.1418, 0.157, 0.46], ["O", "1a", 0.1974, 0.6372, 0.9675], ["O", "1a", 0.3363, 0.1717, 0.9736], ["O", "1a", 0.6321, 0.6754, 0.8476], ["O", "1a", 0.7343, 0.2431, 0.8763], ["O", "1a", 0.8411, 0.6943, 0.4867]], "relaxed_in": "r²SCAN+U (U = 1.7 eV on Mn)", "starting_structure": "a calculated one from the Alexandria database"}, "values": {"sites": {"Y": {"Vzz_1e21_V_per_m2": -6.83, "asymmetry": 0.7}, "Bi1": {"Vzz_1e21_V_per_m2": -42.2, "asymmetry": 0.37, "Vzz_axis": "at 35° to its shortest bond (to O)", "isotope": "209Bi", "quadrupole_coupling_size_MHz": 431, "highest_NQR_line_MHz": 71.0}, "Bi2": {"Vzz_1e21_V_per_m2": -42.4, "asymmetry": 0.35, "Vzz_axis": "at 14° to its shortest bond (to O)", "isotope": "209Bi", "quadrupole_coupling_size_MHz": 433, "highest_NQR_line_MHz": 71.4}, "Mn": {"Vzz_1e21_V_per_m2": 0.78, "asymmetry": 0.89, "isotope": "55Mn", "quadrupole_coupling_size_MHz": 6.21, "highest_NQR_line_MHz": 1.67}, "O1": {"Vzz_1e21_V_per_m2": 5.09, "asymmetry": 0.62, "isotope": "17O", "quadrupole_coupling_size_MHz": 3.15, "highest_NQR_line_MHz": 0.889}, "O2": {"Vzz_1e21_V_per_m2": -6.5, "asymmetry": 0.96, "isotope": "17O", "quadrupole_coupling_size_MHz": 4.02, "highest_NQR_line_MHz": 1.07}, "O3": {"Vzz_1e21_V_per_m2": -6.39, "asymmetry": 0.95, "isotope": "17O", "quadrupole_coupling_size_MHz": 3.95, "highest_NQR_line_MHz": 1.05}, "O4": {"Vzz_1e21_V_per_m2": -4.04, "asymmetry": 0.62, "isotope": "17O", "quadrupole_coupling_size_MHz": 2.5, "highest_NQR_line_MHz": 0.705}, "O5": {"Vzz_1e21_V_per_m2": 3.27, "asymmetry": 0.34, "isotope": "17O", "quadrupole_coupling_size_MHz": 2.03, "highest_NQR_line_MHz": 0.594}, "O6": {"Vzz_1e21_V_per_m2": 5.15, "asymmetry": 0.75, "isotope": "17O", "quadrupole_coupling_size_MHz": 3.19, "highest_NQR_line_MHz": 0.879}}}, "ground_state": {"method": "r²SCAN+U", "program": "dft", "energy_above_hull_meV_per_atom": 90, "magnetic_order": "ferromagnetic", "kind_of_order_is_decided_in_this_method": false}, "notes_on_the_results": {"notes": ["By Löwdin's projections, Bi1's p orbital along the axis of Vzz holds 0.65 electrons, and the two across it 0.53 each on average; Bi2's p orbital along the axis of Vzz holds 0.64 electrons, and the two across it 0.53 each on average. These counts move charge from anions to cations, so they compare only between sites with like neighbours, and to about 0.03 electron. In our tests an imbalance of under 0.2 electron followed the gradient poorly.", "Where the asymmetry is near 1, Vzz's sign and axis say little.", "The remaining notes are on the crystal's structure and ground state.", "The magnetic order is undecided, since the lowest states are too close to rank with confidence.", "The gap depends on the order: in r²SCAN+U and on the same k-points, another state, with opposed spins and no net moment, has a gap that is 0.08 eV wider.", "The electrons with a U may settle in several states, and this is the lowest that a search found in this cell."]}, "run_times": {"this_property": ["r²SCAN+U single point with electric field gradients (10 atoms, 288 k-points, spin-polarised, 800 eV cutoff): 84 s on 16 vCPUs (AMD EPYC).", "r²SCAN+U single point (10 atoms, 288 k-points, spin-polarised): 47 s on 16 vCPUs (AMD EPYC).", "Together these used 35 vCPU-minutes."]}}